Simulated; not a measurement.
{"formula": "CsLiMgPo2", "space_group": "I-4m2", "property": "refractive index and optical absorption", "method": {"name": "r²SCAN+rVV10 by independent particles, moved to HSE06's gap, without excitons, local fields, phonons or spin–orbit coupling", "program": "dft", "known_error": "In our tests on 54 crystals with direct gaps over 1.2 eV, it missed the refractive index measured below the gap by 3% on average, while Abbe numbers were about a quarter too high, and absorption near the edge was often only half the measured."}, "notes": ["The onsets share the error of HSE06's gap. We have no test against measurement on compounds of Po or At, and in our tests on 56 of Tl, Pb or Bi, HSE06 without spin–orbit coupling missed the measured gap by 0.5 eV on average, and was usually too wide.", "The remaining notes are on the crystal's structure and ground state.", "Nearly all the compounds of Po from which the hull is built are copies of like elements' compounds, so a missing competing phase is likelier than usual.", "Without spin–orbit coupling, the gap in r²SCAN+rVV10 of a compound of Pb, Bi or Po can be far wider than the real one, as it is in PbTe and Bi₂Te₃.", "With spin–orbit coupling a gap in r²SCAN+rVV10 is usually too narrow, so it needn't be nearer the real one than the gap without."], "caution": "Some of these results are doubtful; see the notes after them.", "values": {"refractive_index_at_long_wavelengths": 2.38, "electronic_permittivity": 5.68, "refractive_index_at_589_nm": 2.62, "refractive_index_at_589_nm_by_polarisation": {"across c": 2.61, "along c": 2.63}, "birefringence_at_long_wavelengths": 0.004, "birefringence_at_589_nm": 0.02, "abbe_number": null, "onset_of_direct_absorption_at_1_per_μm_eV": 2.36, "onset_above_band_gap_eV": 0.08, "onset_of_direct_absorption_at_10_per_μm_eV": 3.35, "direct_absorption_at_589_nm_per_μm": 0, "efficiency_of_an_ideal_solar_cell_0.5_μm_thick_by_direct_absorption_percent": 14.5}, "structure": {"cell": {"a": 4.718, "c": 15.833}, "sites": [["Cs", "2a", 0, 0, 0], ["Li", "2c", 0, 0.5, 0.25], ["Mg", "2d", 0, 0.5, 0.75], ["Po", "4e", 0, 0, 0.3566]], "relaxed_in": "r²SCAN+rVV10", "starting_structure": "a guess, made by putting other elements into another crystal's structure, with its cell estimated from like compounds, by learned potentials and a fit to DFT's volumes"}, "ground_state": {"method": "r²SCAN+rVV10", "program": "dft", "energy_above_hull_meV_per_atom": 0, "magnetic_order": "none"}, "notes_on_the_results": {"notes": ["Every transition is moved up by 0.14 eV, which makes the least direct gap 2.31 eV, as in HSE06. The band gap in HSE06 is 2.28 eV, and without phonons nothing is absorbed between the two.", "The transition across r²SCAN+rVV10's least direct gap, at Γ, is allowed: its Kane energy 2|p|²/m is 9.74 eV, as a mean over polarisations (9.1 across c and 11 along c). That is summed over the 3 transitions within about 0.03 eV of the lowest.", "The polarisations' onsets lie close together: their spread, from where one reaches 1 per μm to where all do, is 0.04 eV.", "Up to 9 eV, the mean ε₂, smoothed by 0.1 eV, has peaks of 12 at 4.5 eV and 9.3 at 6.1 eV.", "The mean index rises by 0.2285 from 656 to 486 nm, for an Abbe number of 7.1, which doesn't count, since the crystal absorbs at or near those wavelengths.", "Sunlight (AM1.5G) offers 9.3 mA/cm² above the band gap of 2.28 eV, of which a film 500 nm thick on a mirror, with no reflection at its front, absorbs 8.0. With only the radiative loss of a perfect absorber with that gap, a film's efficiency would be 14.5%.", "Spin–orbit coupling, which is left out, narrows the least direct gap by 0.76 eV, and may move the onsets by as much. The absorption at 589 nm could then be much stronger. A solar cell's efficiency could be far from this one."]}, "run_times": {"this_property": ["HSE06 single point with band energies, 2 runs (5 atoms, 75 k-points): 14 s (bands at 1 k-point) and 28 s (bands at 3 k-points) on 16 vCPUs (Intel Xeon).", "r²SCAN+rVV10 single point with independent-particle optics, 2 runs (5 atoms, 100 k-points): 21 s (1 k-point for the optics, 11 empty bands) and 2.0 min (31 empty bands, k·p interpolation between the k-points) on 4 vCPUs (Intel Xeon).", "Together these used 21 vCPU-minutes."]}}